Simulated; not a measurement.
{"formula": "LiOsO3", "space_group": "R-3c", "property": "surface energy and band edges", "of": {"face": "(0 1 -1 2)", "terminations": ["LiO, with O at 1.37 Å beneath it as cut", "O, with Os at 0.46 Å beneath it as cut"]}, "method": {"name": "r²SCAN on a slab", "program": "dft"}, "notes": ["The slab's two sides differ, so its energy and stress are their means, and any pair of numbers is in the order of the terminations.", "The slab is bare and stoichiometric. A learned potential (PET-OMat) chose its cut.", "The values leave out spin–orbit coupling.", "The remaining notes are on the crystal's structure and ground state.", "A real form can lie above another if it is made at high pressure or temperature. DFT can also misrank two forms, as r²SCAN puts rutile above anatase, and hcp Co above bcc.", "With spin–orbit coupling a gap in r²SCAN is usually too narrow, so it needn't be nearer the real one than the gap without.", "The magnetic orders were compared without spin–orbit coupling, which is strong on Os, and can change which is lowest.", "r²SCAN can choose the wrong magnetic order, or give one to a crystal that really has none."], "caution": "Some of these results are doubtful; see the notes after them.", "values": {"mean_surface_energy_J_per_m2": null, "ionisation_energy_eV": null, "electron_affinity_eV": null}, "structure": {"cell": {"a": 5.1, "c": 13.145}, "sites": [["Li", "6a", 0, 0, 0.25], ["Os", "6b", 0, 0, 0], ["O", "18e", 0.3744, 0, 0.25]], "relaxed_in": "r²SCAN", "starting_structure": "a calculated one from the Materials Project", "slab": {"atoms": 50, "thickness_A": 18.3, "surface_cell": {"a": 5.1, "b": 5.28, "gamma": 90.0}}}, "ground_state": {"method": "r²SCAN", "program": "dft", "energy_above_hull_meV_per_atom": 7, "magnetic_order": "antiferromagnetic"}, "notes_on_the_results": {"notes": ["As cut, the slab has an electric field inside, from a polar cut or from charge that passes between its sides, and it wasn't relaxed. Another termination of this face needn't have one. Such a field tilts a slab's levels, and makes its energy depend on its thickness. So its figures are unreliable, and none is given as a value.", "The cut breaks 7.4 Li–O (1.91 Å) and 7.4 Os–O (1.94 Å) bonds per nm², besides 14.9 Li–O (2.72 Å) contacts, for the two new faces together.", "The remaining notes are on the crystal's structure and ground state.", "The crystal lies 7 meV per atom above another structure of this formula, one from the Materials Project in space group R3c.", "Without a U, the gap in r²SCAN of a compound with moments on an open d shell can be several times too narrow."], "on_the_method": {"known_error": "None applies, since it gives no value."}}, "run_times": {"this_property": ["The learned potential PET-OMat, first guess at the structure, which DFT may not use (10 atoms): 7 s on 4 vCPUs (Intel Xeon).", "The learned potential PET-OMat, screening and relaxations of candidate slabs, 3 runs (at most 96 atoms): from 2.2 min (1 face) to 7.7 min (14 faces) on 16 vCPUs, summing to 12 min.", "r²SCAN single point, 27 runs (spin-polarised): from 13 s (20 atoms, 216 k-points) to 10 min (100 atoms, 77 k-points, cell with vacuum) on 16 vCPUs, summing to 72 min.", "r²SCAN single point, 3 runs (10 atoms, spin-polarised): from 22 s (360 k-points) to 23 s (324 k-points) on 4 vCPUs (AMD EPYC), summing to 68 s.", "r²SCAN relaxation in a fixed cell, 17 runs (spin-polarised, cell with vacuum): from 26 s (30 atoms, 25 k-points, 6 steps) to 14 min (100 atoms, 35 k-points, 11 steps) on 16 vCPUs, summing to 47 min.", "r²SCAN single point with band energies, 3 runs (spin-polarised, cell with vacuum): from 3.7 min (50 atoms, 121 k-points, bands at 38 k-points) to 7.0 min (100 atoms, 24 k-points, bands at 29 k-points) on 16 vCPUs, summing to 16 min.", "r²SCAN single point with band energies, 2 runs (10 atoms, bands at 1 k-point, spin-polarised): 5 s (4×4×4 k-mesh) and 8 s (6×6×6 k-mesh) on 4 vCPUs (AMD EPYC).", "HSE06 single point with band energies (10 atoms, 4×4×4 k-mesh, bands at 7 k-points, spin-polarised): 21 s on 16 vCPUs (AMD EPYC).", "Together these used 39 vCPU-hours.", "These runs were for 7 cuts of its faces together."]}}